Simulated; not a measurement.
{"material": "Li2PdGa", "space_group": "F-43m (216)", "method": "Plane-wave PAW DFT in our DFT code, on a perfect, fully ordered crystal, which may really be disordered, or stable only at another pressure or temperature. The main method, r²SCAN, relaxed it at 0 K within its space group, and searched its primitive cell for a lower electronic or magnetic state. Its Fermi surface is in r²SCAN, PBEsol, LAK (the meta-GGA of Lebeda, Aschebrock and Kümmel), HSE06 and r²SCAN with spin–orbit coupling, all from that structure and any moments, with no further search. Spin–orbit coupling is left out unless it's named. The interpolated bands were cut into sheets at a row of energies, for a thermal mean at 295 K, and Chambers's formula was summed over the electrons' semiclassical orbits on them, without magnetic breakdown. Except in any section on phonons, the scattering isn't calculated. Every state is assumed to have either the same mean free path λ or the same relaxation time, whose size then cancels from the weak-field Hall coefficient.", "definitions": "The Hall tensor R is that of E = (R B) × J, and is negative for electrons. Its mean is a third of its trace. The Hall density is 1/|eR|, from that mean, and counts the carriers only for a single round pocket. ρλ is the resistivity times an equal path, and its mean is that of the mean conductivity. The Hall mobility is the size of the mean R over the mean resistivity, so in an anisotropic metal it mixes directions. It's left out where the anisotropy is extreme, or puts it above the mobility for every choice of axes. The ballistic conductance is per area of the named plane. x lies along a, y in the plane of a and b, and z at right angles to both.", "tests": "Our tests, as shares of a Hall tensor's largest component (or of 0.5e-10 m³/C, if that is more), for assumed scattering: in the main method, finer meshes and sheets moved about 4,000 metals' tensors at 0 K by a median 0.3%, about one in 100 by over 10%, and the worst by 56%. Our own sum over the triangles stands in for the orbits where the usual sheets failed, where ρλ differs over tenfold between directions, or where the tensors at 0 and 295 K lie very far apart. In PBEsol, VASP with BoltzTraP2 repeated 131 cells of up to 8 atoms within a median 2.5% for equal paths and 5% for equal times, though a tenth were over about 20% off, and the worst 73%. The finer settings moved the mean transverse magnetoresistance at 100 T nm by a median 0.3% of itself and up to 20%, where it's over 0.001%. HSE06's k-mesh is twice as coarse as the others', and neither it nor the phonons' meshes were tested.", "lab_check": "Our Hall coefficients missed their lab check, which was fixed beforehand for equal paths. In 15 nonmagnetic compounds at room temperature, two of them silicides and none an aluminide, the main method's differed from the measured ones by a median 59%, with one sign wrong, and 5 of 14 elements' signs were wrong too. For equal times the compounds' differed by 57%, with no sign wrong. With the phonons' own scattering they differed by 39%, with no sign wrong, in the 14 that gave a value. Most of the measurements are of films or were read off figures, and three doubtful ones were left out. Other studies of three of our worst misses, which we looked for only afterwards, differ from those used by up to tenfold and lie nearer to ours, so these figures may overstate our errors up to twofold.", "series": ["Crystals in F-43m with 1 Ga, 1+1 Li and 1 X in the primitive cell: Hall coefficients", "Crystals in F-43m with 1+1 Li, 1 Pd and 1 X in the primitive cell: Hall coefficients"], "doubts": ["Some of these results are doubtful; see the notes after them."], "with_the_phonons'_scattering": {"method": "The linearised Boltzmann equation was solved at 295 K, at each functional's own 0 K lattice and without spin–orbit coupling, with harmonic phonons and their couplings from density-functional perturbation theory. It leaves out thermal expansion, anharmonicity, defects and all other scattering. The mean free path is ρλ over the resistivity, averaged over three axes.", "by_method": {"r²SCAN": {"Hall_coefficient_1e-10_m3_C": 0.795, "resistivity_uohm_cm": 8.66, "mean_free_path_nm": 9.54, "Hall_mobility_cm2_V_s": 9.2, "cell_lengths_A": [6.046, 6.046, 6.046]}, "PBEsol": {"Hall_coefficient_1e-10_m3_C": 0.742, "resistivity_uohm_cm": 8.27, "mean_free_path_nm": 9.88, "Hall_mobility_cm2_V_s": 9.0, "cell_lengths_A": [6.011, 6.011, 6.011]}, "RPBE": {"Hall_coefficient_1e-10_m3_C": 0.883, "resistivity_uohm_cm": 9.72, "mean_free_path_nm": 8.92, "Hall_mobility_cm2_V_s": 9.1, "cell_lengths_A": [6.176, 6.176, 6.176]}}, "the_resistivity's_lab_check": "This method missed its lab check. At room temperature the main method differed from the measured phonon-limited resistivities of 10 compounds by a factor of 1.6 on average (7 too low). Studies of one compound can differ by 70%. It differed from 16 less certain values, most of which include defects' resistance, by a factor of 1.9 on average (15 too low)."}, "Hall_coefficient_at_295_K_for_assumed_scattering_1e-10_m3_C": {"r²SCAN": {"equal_mean_free_paths": -0.071, "equal_relaxation_times": 0.551}, "PBEsol": {"equal_mean_free_paths": -0.075, "equal_relaxation_times": 0.55}, "LAK": {"equal_mean_free_paths": -0.045, "equal_relaxation_times": 0.485}, "HSE06": {"equal_mean_free_paths": -0.05, "equal_relaxation_times": 0.508}, "r²SCAN with spin–orbit coupling": {"equal_mean_free_paths": -0.072, "equal_relaxation_times": 0.546}}, "its_mean_for_equal_paths": {"sign": "It's within 0.05e-10 m³/C of zero in at least one method, so its sign is unsure.", "range_across_methods_1e-10_m3_C": 0.03, "as_percent_of_their_mean_size": 48.0, "equal_times_give_the_opposite_sign_in": ["r²SCAN", "PBEsol", "r²SCAN with spin–orbit coupling"]}, "by_band_in_r²SCAN_for_equal_paths": {"about": "The bands near the Fermi level, upwards in energy, but for those with next to no part. Two that a screw axis sticks together on a face of the zone count as one.", "bands": [{"percent_of_the_conductivity": 21.3, "part_of_the_mean_Hall_coefficient_1e-10_m3_C": 0.496}, {"percent_of_the_conductivity": 46.1, "part_of_the_mean_Hall_coefficient_1e-10_m3_C": 0.069}, {"percent_of_the_conductivity": 32.6, "part_of_the_mean_Hall_coefficient_1e-10_m3_C": -0.636}]}, "magnetoresistance": {"about": "The rise of the resistivity in a field, in % and to no finer than 0.001, for equal paths. It depends only on the field times the path. A mean is over fields and currents along x, y and z. These values have no lab check.", "transverse_mean": {"r²SCAN": {"100 T nm": 0.38, "1000 T nm": 17.0}, "PBEsol": {"100 T nm": 0.38, "1000 T nm": 17.0}, "LAK": {"100 T nm": 0.4, "1000 T nm": 17.0}, "HSE06": {"100 T nm": 0.4, "1000 T nm": 17.0}, "r²SCAN with spin–orbit coupling": {"100 T nm": 0.35, "1000 T nm": 16.0}}, "longitudinal_mean": {"r²SCAN": {"100 T nm": 0.17, "1000 T nm": 6.2}, "PBEsol": {"100 T nm": 0.17, "1000 T nm": 6.2}, "LAK": {"100 T nm": 0.17, "1000 T nm": 6.0}, "HSE06": {"100 T nm": 0.17, "1000 T nm": 5.9}, "r²SCAN with spin–orbit coupling": {"100 T nm": 0.15, "1000 T nm": 6.0}}}, "Fermi_surface": {"r²SCAN": {"rho_lambda_1e-16_ohm_m2": 8.26, "mean_speed_1e5_m_s": 9.73, "ballistic_conductance_1e15_S_m2": {"(001)": 0.935, "(110)": 0.887, "(111)": 0.904}}, "PBEsol": {"rho_lambda_1e-16_ohm_m2": 8.27, "mean_speed_1e5_m_s": 9.22, "ballistic_conductance_1e15_S_m2": {"(001)": 0.934, "(110)": 0.886, "(111)": 0.902}}, "LAK": {"rho_lambda_1e-16_ohm_m2": 8.18, "mean_speed_1e5_m_s": 9.94, "ballistic_conductance_1e15_S_m2": {"(001)": 0.943, "(110)": 0.897, "(111)": 0.915}}, "HSE06": {"rho_lambda_1e-16_ohm_m2": 8.19, "mean_speed_1e5_m_s": 11.0, "ballistic_conductance_1e15_S_m2": {"(001)": 0.942, "(110)": 0.895, "(111)": 0.916}}, "r²SCAN with spin–orbit coupling": {"rho_lambda_1e-16_ohm_m2": 8.29, "mean_speed_1e5_m_s": 9.69, "ballistic_conductance_1e15_S_m2": {"(001)": 0.931, "(110)": 0.884, "(111)": 0.902}}}, "at_0_K": {"Hall_coefficient_1e-10_m3_C": {"r²SCAN": {"equal_mean_free_paths": -0.07, "equal_relaxation_times": 0.55}}, "largest_change_of_a_component_with_finer_meshes_and_sheets_in_r²SCAN": {"equal_mean_free_paths": {"1e-10_m3_C": 0.0, "percent_of_the_largest_component": 0.3}, "equal_relaxation_times": {"1e-10_m3_C": 0.0, "percent_of_the_largest_component": 0.0}}}, "copper_calculated_likewise": {"Hall_coefficient_at_295_K_1e-10_m3_C": {"with_the_phonons'_scattering": {"r²SCAN": -0.399, "PBEsol": -0.389, "RPBE": -0.477}, "equal_mean_free_paths": {"r²SCAN": -0.357, "PBEsol": -0.358, "LAK": -0.35, "HSE06": -0.375}, "equal_relaxation_times": {"r²SCAN": -0.452, "PBEsol": -0.453, "LAK": -0.444, "HSE06": -0.472}}, "transverse_magnetoresistance_at_100_T_nm_percent": {"r²SCAN": 0.027, "PBEsol": 0.027, "LAK": 0.027, "HSE06": 0.028}}, "structure_in_r²SCAN": {"conventional_cell": {"lengths_A": [6.0458, 6.0458, 6.0458], "angles_deg": [90.0, 90.0, 90.0]}, "primitive_vectors_A": [[0.0, 3.0229, 3.0229], [3.0229, 0.0, 3.0229], [3.0229, 3.0229, 0.0]], "fractional_sites": [["Li", 0.0, 0.0, 0.0], ["Li", 0.25, 0.25, 0.25], ["Pd", 0.5, 0.5, 0.5], ["Ga", 0.75, 0.75, 0.75]]}, "notes_on_the_results": {"doubts": ["The mean Hall coefficient's sign depends on the scattering: r²SCAN's for equal paths is the opposite of that for equal times and the phonons' own scattering in r²SCAN, PBEsol and RPBE, and so may be wrong.", "In r²SCAN its bands' parts of the mean Hall coefficient for equal paths nearly cancel, so unequal scattering could change even its sign."]}, "run_times": ["r²SCAN relaxation of the crystal, with a search for lower electronic states, in our DFT code (4 atoms): 24 s on 32 vCPUs (Intel Xeon).", "r²SCAN Fermi sheets at 295 K, with their orbits in a magnetic field, in our DFT code (4 atoms): 247 s on 16 vCPUs (AMD EPYC 9755).", "r²SCAN Fermi sheets at 0 K, with their orbits in a magnetic field, in our DFT code, 2 runs (4 atoms): 20 to 25 s each on 16 vCPUs (AMD EPYC 9R45, Intel Xeon).", "PBEsol Fermi sheets at 295 K, with their orbits in a magnetic field, in our DFT code (4 atoms): 35 s on 16 vCPUs (AMD EPYC 9R45).", "LAK Fermi sheets at 295 K, with their orbits in a magnetic field, in our DFT code (4 atoms): 101 s on 16 vCPUs (AMD EPYC 9755).", "HSE06 Fermi sheets at 295 K, with their orbits in a magnetic field, in our DFT code (4 atoms): 219 s on 16 vCPUs (AMD EPYC 9755).", "r²SCAN with spin–orbit coupling Fermi sheets at 295 K, with their orbits in a magnetic field, in our DFT code (4 atoms): 114 s on 16 vCPUs (AMD EPYC 9755).", "r²SCAN phonons and their Hall coefficient, in our DFT code (4 atoms): 498 s on 32 vCPUs (AMD EPYC 9755).", "PBEsol relaxation of the crystal, with a search for lower electronic states, in our DFT code (4 atoms): 57 s on 32 vCPUs (Intel Xeon).", "PBEsol phonons and their Hall coefficient, in our DFT code (4 atoms): 344 s on 32 vCPUs (AMD EPYC 9755).", "RPBE relaxation of the crystal, with a search for lower electronic states, in our DFT code (4 atoms): 35 s on 32 vCPUs (Intel Xeon).", "RPBE phonons and their Hall coefficient, in our DFT code (4 atoms): 173 s on 32 vCPUs (AMD EPYC)."]}